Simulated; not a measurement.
{"material": "amorphous SiO₂/largely crystalline HfO₂ with an oxide layer of 75% Sr and 25% Pr", "family": "dipole layers between amorphous silica and largely crystalline hafnia", "design": {"dopant": "Sr", "codopant": "Pr", "share": 25}, "added_cations_1e14_per_cm2": {"Pr": 1.81, "Sr": 5.44}, "method": "Learned potentials made this structure. NEP89 quenched the two films, and PET-MAD relaxed them, and then, with every mass set to 25 u, melted the middle of the stack at 5000 K, held it at 3200 K for 4.5 ps, cooled it to 1400 K in 9 ps and then to 100 K, and relaxed it. r²SCAN in our DFT code at 500 eV (PAW, Γ point, dipole correction) then relaxed it for up to 12 steps, towards 0.12 eV/Å. Atoms tagged 0 stayed where the potentials put them, and those tagged 2 moved as one body. The undoped stacks' and crystalline oxides' values were calculated beforehand in our DFT code, with the same PAW files. A threshold shift is the vacuum step of a blank, which is the same stack with a layer of HfO₂, less this stack's. The learned potential is poor for open 4f shells, so it melted La in place of Pr, and only the DFT relaxation tells the two apart. There Pr is trivalent, with its 4f electrons held in the core, so their levels are left out of the gap.", "check_against_measurements": "This method missed its check: for six elements, differences between mean shifts were 0.32 V off, where 0.25 was allowed and predicting no change gives 0.44. That supports a large change's direction, and not its size. The other quantities are unchecked. No measured shift was compared for Pr. Measured with Sr alone, in other stacks: the most negative of five caps of unknown dose (Kirsch et al., Applied Physics Letters, 2008), whose shifts were 0.25 to 0.6 V in size (Sivasubramani et al., VLSI Symposium 2007).", "limits": "There is no silicon channel, gate metal or fixed charge, and the layer was put at the interface by hand. The potentials have no explicit long-range electrostatics. PET-MAD's energies favour large dipoles more than r²SCAN's do, so it probably exaggerates differences between layers. The slab's free faces can set its gap. The melt's height is fixed by an assumed volume for each oxide, which the added thickness mostly repeats.", "note": "This is one small glass. Its step scatters from glass to glass by 0.6 to 1.2 V, depending on the layer, so only the mean of many is a prediction. A state's shares are as our DFT code divides it among the atoms, and another division would give other shares.", "caution": "Some of these results are doubtful; see the notes after them.", "zero_of_the_shifts": "The blank only adds HfO₂ to HfO₂, which should shift nothing, yet its vacuum step lies 0.26 ± 0.05 V from that of the stack with no layer, for an unknown cause. So the zero of these shifts is unsure by about that much, and those from the blank were mostly more negative than the measured ones.", "threshold_shift_of_all_cells_V": {"mean": -0.888, "standard_error": 0.077, "cells": 127, "mean_from_the_stack_with_no_layer": -0.621}, "r2SCAN": {"vacuum_step_hafnia_less_silica_eV": -1.846, "slab_gap_eV": 3.684, "highest_filled_state_shares": {"Si": 0.02, "O": 0.95, "Hf": 0.02, "Sr": 0.0, "Pr": 0.01}, "lowest_empty_state_shares": {"Si": 0.0, "O": 0.4, "Hf": 0.59, "Sr": 0.0, "Pr": 0.0}, "threshold_shift_V": -0.019, "largest_force_left_eV_per_angstrom": 0.098, "dopants": {"Pr": {"effective_coordination_number": 5.42, "oxygen_bond_angstrom": 2.423, "share_of_its_oxygens_on_Si": 0.75, "share_of_its_oxygens_on_Hf": 0.25}, "Sr": {"effective_coordination_number": 5.91, "oxygen_bond_angstrom": 2.548, "share_of_its_oxygens_on_Si": 0.6, "share_of_its_oxygens_on_Hf": 0.47}}, "Si_O_Si_bridges": 40, "oxygens_on_one_Si": 17, "O_O_bonds": 0}, "structure_from_the_learned_potentials": {"cell_angstrom": [10.5, 10.5, 29.0], "elements": "Si O O O O Si O Si O O O O O O O O Si O O O O Si Si O Si Si Si Si O O O O O O O O O Si O O O Si Si O O O Si O Si Si Si Si O O Si O O O O O O O Si Si O O Si Si O Si O O O O O O O Hf O O O O O O Hf Hf Hf Hf Hf Hf Hf O O Hf Hf Hf Hf Hf Hf Hf Hf Hf Hf O O O O O Hf O O O Hf O O Hf O O O O O O O O O O O O O Hf O O Hf O O O O O Hf O O O O O O Sr O Sr Sr O Sr Pr Sr O O O Sr O O Pr O", "tags": "00000110011001011111111110001000100000011011111001110100100101001111111022111212111212111222212111111221221221112122111222122212221122221112211211111111111111111", "positions_angstrom": [[9.438, 1.567, 7.314], [3.667, 6.087, 7.473], [10.252, 8.343, 5.693], [7.912, 2.169, 7.467], [0.241, 3.894, 8.595], [7.059, 8.148, 15.773], [8.377, 8.341, 16.786], [0.986, 3.529, 7.222], [6.335, 0.138, 7.228], [10.172, 4.011, 15.932], [6.262, 10.474, 11.403], [3.45, 8.221, 8.996], [4.907, 9.695, 5.336], [3.03, 4.631, 11.976], [9.073, 8.654, 8.193], [5.24, 3.609, 12.775], [1.821, 5.717, 11.818], [8.667, 0.518, 10.514], [1.258, 5.73, 10.274], [6.955, 6.818, 14.927], [3.998, 8.524, 14.312], [6.435, 6.67, 10.664], [6.179, 3.675, 11.374], [2.426, 7.096, 12.36], [10.376, 5.079, 9.648], [6.342, 1.71, 7.583], [2.511, 9.424, 8.406], [1.383, 8.343, 5.897], [9.877, 9.984, 14.427], [2.467, 2.821, 7.344], [5.47, 8.047, 7.277], [5.261, 2.635, 6.767], [6.804, 5.125, 11.076], [9.355, 0.16, 6.533], [1.267, 4.969, 6.547], [10.402, 2.577, 6.458], [9.43, 6.233, 8.933], [3.481, 10.419, 5.748], [10.253, 1.352, 8.708], [1.633, 10.211, 9.518], [5.41, 6.524, 9.417], [2.72, 5.62, 6.227], [9.568, 5.341, 12.449], [9.321, 6.912, 12.461], [6.272, 1.565, 9.221], [5.795, 7.409, 11.922], [3.668, 4.834, 16.729], [7.583, 8.795, 5.948], [6.082, 9.27, 6.413], [7.102, 1.023, 10.537], [3.877, 3.288, 11.807], [9.179, 7.799, 9.522], [2.229, 6.995, 5.463], [0.466, 1.018, 11.382], [9.071, 9.065, 6.604], [2.196, 9.582, 5.178], [2.139, 10.122, 12.893], [1.453, 8.596, 7.503], [3.56, 4.339, 5.56], [7.714, 7.602, 10.237], [3.37, 10.364, 7.388], [10.052, 8.945, 10.372], [4.518, 7.212, 8.286], [3.714, 2.834, 6.247], [1.046, 1.944, 13.742], [9.55, 4.556, 10.948], [1.697, 1.1, 12.527], [0.532, 5.322, 16.16], [8.669, 4.343, 13.358], [10.432, 0.187, 9.997], [4.826, 3.358, 10.47], [3.457, 1.497, 5.317], [0.264, 9.771, 21.796], [3.768, 1.998, 22.004], [7.519, 0.543, 17.888], [0.119, 6.564, 15.266], [1.973, 0.616, 19.323], [7.267, 0.525, 23.384], [3.62, 3.624, 17.846], [7.262, 9.771, 21.797], [3.812, 6.214, 17.654], [2.11, 5.839, 19.61], [2.068, 3.384, 20.264], [5.514, 6.932, 23.815], [3.882, 9.172, 16.127], [3.766, 0.524, 23.383], [7.24, 4.67, 19.663], [8.776, 10.478, 15.973], [2.014, 7.473, 18.34], [2.015, 8.362, 22.28], [9.015, 3.116, 22.3], [9.013, 4.49, 23.769], [2.016, 1.675, 23.82], [9.116, 7.274, 18.424], [5.515, 8.362, 22.28], [0.27, 10.113, 19.551], [8.993, 2.131, 18.48], [3.609, 10.128, 19.76], [7.201, 10.184, 19.711], [3.742, 4.444, 19.751], [5.436, 7.272, 18.561], [7.264, 5.782, 23.394], [3.764, 5.782, 23.394], [5.359, 5.788, 19.856], [9.014, 6.931, 23.815], [5.513, 9.736, 23.747], [5.741, 8.333, 16.77], [2.013, 4.49, 23.769], [5.516, 3.114, 22.301], [9.147, 5.774, 19.767], [3.775, 8.68, 18.35], [5.344, 0.576, 19.534], [0.264, 5.781, 23.393], [0.348, 5.955, 17.765], [3.763, 4.522, 21.815], [0.266, 0.525, 23.383], [5.786, 8.573, 20.051], [7.173, 9.546, 14.953], [7.225, 6.349, 18.19], [0.264, 4.523, 21.813], [5.514, 4.49, 23.768], [7.265, 4.524, 21.814], [1.996, 8.636, 20.149], [0.265, 2.0, 22.004], [9.018, 9.734, 23.748], [2.014, 6.931, 23.813], [10.154, 0.582, 17.538], [3.765, 7.246, 21.998], [0.264, 7.245, 21.996], [9.015, 8.361, 22.28], [7.489, 3.487, 18.013], [8.905, 3.331, 20.194], [2.017, 3.114, 22.3], [9.016, 1.674, 23.822], [7.264, 7.245, 21.997], [7.267, 2.0, 22.005], [2.166, 4.897, 16.063], [5.527, 3.356, 20.138], [0.402, 4.576, 19.661], [5.518, 1.674, 23.822], [2.016, 9.737, 23.748], [8.702, 8.616, 19.89], [0.22, 3.127, 18.35], [3.76, 9.77, 21.795], [4.885, 4.629, 15.743], [7.76, 4.564, 15.61], [0.676, 5.128, 12.81], [7.932, 8.869, 12.548], [1.505, 2.066, 16.447], [7.272, 2.484, 11.408], [4.105, 9.233, 11.848], [1.074, 8.238, 14.068], [5.481, 1.963, 17.466], [3.037, 1.93, 11.956], [8.344, 1.777, 15.306], [9.05, 0.704, 19.981], [4.738, 6.204, 13.764], [0.263, 8.506, 18.339], [3.693, 0.579, 16.445], [9.31, 2.119, 13.194], [2.135, 8.24, 16.4]]}, "structure_after_r2SCAN": {"cell_angstrom": [10.5, 10.5, 29.0], "elements": "Si O O O O Si O Si O O O O O O O O Si O O O O Si Si O Si Si Si Si O O O O O O O O O Si O O O Si Si O O O Si O Si Si Si Si O O Si O O O O O O O Si Si O O Si Si O Si O O O O O O O Hf O O O O O O Hf Hf Hf Hf Hf Hf Hf O O Hf Hf Hf Hf Hf Hf Hf Hf Hf Hf O O O O O Hf O O O Hf O O Hf O O O O O O O O O O O O O Hf O O Hf O O O O O Hf O O O O O O Sr O Sr Sr O Sr Pr Sr O O O Sr O O Pr O", "tags": "00000110011001011111111110001000100000011011111001110100100101001111111022111212111212111222212111111221221221112122111222122212221122221112211211111111111111111", "positions_angstrom": [[9.438, 1.567, 7.314], [3.667, 6.087, 7.473], [10.252, 8.343, 5.693], [7.912, 2.169, 7.467], [0.241, 3.894, 8.595], [6.678, 8.096, 15.396], [7.978, 8.252, 16.434], [0.986, 3.529, 7.222], [6.335, 0.138, 7.228], [9.973, 3.746, 15.369], [6.207, 10.552, 11.343], [3.45, 8.221, 8.996], [4.907, 9.695, 5.336], [2.837, 4.304, 12.068], [9.073, 8.654, 8.193], [5.182, 3.428, 12.795], [1.63, 5.385, 11.907], [8.609, 0.469, 10.39], [1.173, 5.56, 10.354], [6.648, 6.765, 14.559], [4.061, 8.507, 13.994], [6.36, 6.664, 10.6], [6.11, 3.626, 11.396], [2.177, 6.747, 12.523], [10.297, 5.036, 9.63], [6.342, 1.71, 7.583], [2.511, 9.424, 8.406], [1.383, 8.343, 5.897], [9.54, 9.929, 14.069], [2.467, 2.821, 7.344], [5.47, 8.047, 7.277], [5.261, 2.635, 6.767], [6.606, 5.141, 11.157], [9.355, 0.16, 6.533], [1.267, 4.969, 6.547], [10.402, 2.577, 6.458], [9.43, 6.233, 8.933], [3.481, 10.419, 5.748], [10.253, 1.352, 8.708], [1.623, 10.192, 9.528], [5.418, 6.419, 9.322], [2.72, 5.62, 6.227], [9.336, 5.304, 12.314], [9.372, 6.904, 12.273], [6.236, 1.612, 9.203], [5.651, 7.525, 11.726], [3.28, 4.684, 16.285], [7.583, 8.795, 5.948], [6.082, 9.27, 6.413], [7.094, 1.07, 10.492], [3.827, 3.066, 11.836], [9.166, 7.783, 9.512], [2.229, 6.995, 5.463], [0.393, 1.02, 11.382], [9.071, 9.065, 6.604], [2.196, 9.582, 5.178], [1.943, 9.919, 12.837], [1.453, 8.596, 7.503], [3.56, 4.339, 5.56], [7.679, 7.544, 10.182], [3.37, 10.364, 7.388], [10.018, 8.932, 10.387], [4.518, 7.212, 8.286], [3.714, 2.834, 6.247], [1.122, 1.804, 13.779], [9.319, 4.539, 10.825], [1.617, 0.938, 12.514], [0.173, 5.139, 15.7], [8.302, 4.451, 13.194], [10.375, 0.192, 9.987], [4.747, 3.286, 10.497], [3.457, 1.497, 5.317], [-0.143, 9.582, 21.298], [3.362, 1.808, 21.506], [7.118, 0.375, 17.442], [-0.439, 6.406, 14.977], [1.571, 0.422, 18.836], [6.86, 0.336, 22.887], [3.15, 3.421, 17.334], [6.856, 9.582, 21.3], [3.442, 5.942, 17.367], [1.675, 5.682, 19.204], [1.682, 3.211, 19.755], [5.108, 6.743, 23.318], [3.548, 9.011, 15.746], [3.36, 0.334, 22.886], [6.854, 4.508, 19.197], [8.441, 10.334, 15.637], [1.634, 7.264, 17.892], [1.608, 8.173, 21.783], [8.609, 2.926, 21.802], [8.607, 4.3, 23.272], [1.61, 1.486, 23.322], [8.756, 7.069, 17.942], [5.109, 8.173, 21.782], [-0.152, 9.899, 19.069], [8.576, 1.951, 17.981], [3.216, 9.944, 19.256], [6.823, 9.993, 19.243], [3.34, 4.313, 19.251], [5.066, 7.067, 18.147], [6.858, 5.592, 22.897], [3.358, 5.593, 22.897], [5.01, 5.622, 19.48], [8.608, 6.742, 23.318], [5.107, 9.547, 23.25], [5.389, 8.209, 16.426], [1.606, 4.3, 23.271], [5.11, 2.925, 21.803], [8.744, 5.601, 19.321], [3.386, 8.428, 17.921], [4.967, 0.377, 19.104], [-0.142, 5.592, 22.896], [-0.045, 5.661, 17.337], [3.356, 4.333, 21.318], [-0.141, 0.336, 22.886], [5.403, 8.384, 19.593], [6.827, 9.506, 14.612], [6.843, 6.139, 17.71], [-0.143, 4.334, 21.316], [5.108, 4.301, 23.271], [6.859, 4.335, 21.316], [1.593, 8.463, 19.665], [-0.141, 1.811, 21.507], [8.611, 9.545, 23.251], [1.607, 6.742, 23.316], [9.806, 0.31, 17.199], [3.359, 7.056, 21.501], [-0.142, 7.056, 21.499], [8.609, 8.172, 21.783], [7.083, 3.337, 17.56], [8.5, 3.145, 19.7], [1.61, 2.925, 21.803], [8.61, 1.485, 23.324], [6.858, 7.056, 21.5], [6.86, 1.81, 21.508], [1.834, 4.919, 15.578], [5.093, 3.172, 19.609], [-0.008, 4.375, 19.18], [5.111, 1.485, 23.325], [1.61, 9.548, 23.251], [8.363, 8.429, 19.417], [-0.209, 2.933, 17.865], [3.354, 9.581, 21.298], [4.571, 4.568, 15.388], [7.253, 4.565, 15.337], [0.372, 4.758, 12.756], [7.805, 8.967, 12.314], [1.311, 1.755, 16.342], [7.277, 2.507, 11.365], [4.07, 9.415, 11.728], [0.605, 8.078, 13.712], [5.12, 1.832, 17.096], [3.064, 1.645, 11.963], [8.166, 1.741, 15.283], [8.636, 0.53, 19.525], [4.498, 6.185, 13.419], [-0.106, 8.266, 17.844], [3.375, 0.376, 16.255], [9.427, 2.398, 13.399], [1.83, 7.989, 15.902]]}, "notes_on_the_results": {"known_limit": "Where our DFT code holds a lanthanide's 4f shell in the core, it uses pslibrary's PAW files with an added f projector. That projector was set by agreement with VASP, so a repeat in VASP isn't wholly independent. "}, "run_times": ["melt and quench of 2 cells with the learned potential PET-MAD, 64 runs (161 atoms): 2,069 to 5,123 s each on 4 vCPUs (AMD EPYC, Intel Xeon).", "r²SCAN relaxation in our DFT code, 127 runs (161 atoms): 134 to 1,292 s each on 16 vCPUs (AMD EPYC, Intel Xeon).", "HSE06 single point in our DFT code, 4 runs (161 atoms): 418 to 782 s each on 16 vCPUs (AMD EPYC, Intel Xeon)."]}